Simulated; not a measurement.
{"formula": "CuBSeS", "space_group": "Cc", "property": "point defect", "of": {"defect": "Se vacancy"}, "method": {"name": "HSE06 supercell at one k-point, with the atoms held where r²SCAN left them after a search in PBEsol, and corrected for its size", "program": "VASP 6.6.1, with our DFT code for the band gap and the permittivities, and pydefect 0.10.1 for the correction", "known_error": "Seven anion vacancies' levels were 0.5 eV from measured ones on average."}, "notes": ["Charges from +2 to −2 were calculated, in a supercell of 64 atoms whose images lie 10.3 Å apart. There, at one mean-value k-point, away from Γ, VASP relaxed 14 defect structures with PBEsol, and then, with r²SCAN, the best at each charge that the defect held. A relaxation stops, often at its first step in the second functional, once it is predicted to gain under 4 meV more in the first or 8 meV in the second, and that gain is counted. One that runs out of steps may have up to 50 meV left. The size correction (after Kumagai and Oba) uses a static permittivity of 9.3 to 9.8 by axis.", "The remaining notes are on the crystal's structure and ground state.", "r²SCAN puts Cu's and Ag's filled d levels too high, so such a compound's gap is typically 0.6 to 1.1 eV too narrow, and can close."], "caution": "Some of these results are doubtful; see the notes after them.", "values": {"host_band_gap_eV": 2.37, "stable_charges": [2, 0, -1, -2], "transition_levels": [{"charges": "+2/0", "above_valence_band_eV": 0.5, "below_conduction_band_eV": 1.87}, {"charges": "0/-1", "above_valence_band_eV": 1.0, "below_conduction_band_eV": 1.37}, {"charges": "-1/-2", "above_valence_band_eV": 1.75, "below_conduction_band_eV": 0.63}]}, "structure": {"cell": {"a": 7.272, "b": 7.272, "c": 5.846, "beta": 127.08}, "sites": [["Cu", "4a", 0, 0.137, 0], ["B", "4a", 0.0228, 0.385, 0.5011], ["Se", "4a", 0.165, 0.1479, 0.7502], ["S", "4a", 0.1161, 0.4019, 0.2516]], "relaxed_in": "r²SCAN", "starting_structure": "a calculated one from the Open Quantum Materials Database"}, "ground_state": {"method": "r²SCAN", "program": "our DFT code", "energy_above_hull_meV_per_atom": 35, "magnetic_order": "none"}, "notes_on_the_results": {"notes": ["VASP then ran HSE06 on five of the defect's structures and on the perfect cell, with the atoms held. Those are the states that were stable in r²SCAN or might become so, and the hybrid hasn't tested any other charge. The valence-band top is the perfect cell's highest level, moved by r²SCAN's step from its k-point to the true top, and the gap of 2.4 eV is HSE06's by our DFT code.", "As the Fermi level rises through the gap, the defect's charge goes from +2 to 0, then −1, then −2. (+2/0) lies 0.50 eV above the valence-band top and 1.87 eV below the conduction-band bottom. It takes more than one electron at once (negative U), and there the charge +1 lies 0.31 eV higher. (0/−1) lies 1.00 eV above the valence-band top and 1.37 eV below the conduction-band bottom. (−1/−2) lies 1.75 eV above the valence-band top and 0.63 eV below the conduction-band bottom.", "Counting from the valence-band top, the study from r²SCAN's energies, in the same gap, has (+2/0) at 0.34 eV; (0/−1) at 1.14 eV; (−1/−2) at 1.78 eV.", "At a charge of +2, its 2 nearest B (at first 2.09 Å away) move about 0.6 Å outwards, and its 2 nearest Cu (at first 2.39 Å away) move about 0.35 Å outwards. At a charge of 0, one Cu atom nearby moves 2.2 Å, into the empty site, and then has 2 B at 2.12 Å and 1 Cu at 2.57 Å. At a charge of −1, with one unpaired electron and 69% of the atoms' spin on one Cu and two B, one Cu atom nearby moves 2.4 Å, into the empty site, and then has 2 B at 2.04 Å and 1 Cu at 2.52 Å. At a charge of −2, one Cu atom nearby moves 2.6 Å, into the empty site, and then has 2 B at 1.96 Å and 1 Cu at 2.46 Å.", "At a charge of 0, −1 and −2 it has in effect become Cu on Se's site beside a vacancy of Cu. No barrier to that change was calculated, so a plain vacancy may persist, with other levels. Only the nearest neighbours are listed, so longer bonds may be left out."]}, "run_times": {"this_property": ["Our DFT code, r²SCAN single point (8 atoms, 75 k-points): 12 s on 4 vCPUs (AMD EPYC).", "Our DFT code, HSE06 single point with band energies (8 atoms, 75 k-points, bands at 2 k-points): 49 s on 16 vCPUs (AMD EPYC).", "Our DFT code, r²SCAN single point with band energies (8 atoms, 150 k-points, bands at 4 k-points): 15 s on 4 vCPUs (AMD EPYC).", "Our DFT code, r²SCAN DFPT Γ-point phonons, permittivity and Born charges with their ground state (8 atoms, 120 k-points, further k-points of its own for the field's response): 44 s on 16 vCPUs (AMD EPYC).", "pydefect, finite-size charge corrections, 24 runs: 1 to 5 s each on 4 vCPUs, summing to 66 s.", "Its runs, timed or not, include those on the perfect crystal, and the semilocal search for the defect's structures."]}}